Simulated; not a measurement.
{"formula": "BiTaO4", "space_group": "Pnc2", "property": "Seebeck coefficient against doping and temperature", "of": {"carriers": "holes"}, "method": {"name": "Boltzmann equation at a constant relaxation time, on HSE06's bands with spin–orbit coupling, as our own script fitted them to its levels and r²SCAN's", "program": "The DFT code and BoltzTraP2 26.3.1", "known_error": "In our only tests with gaps over 1 eV in r²SCAN, on three oxides and TiCoSb, whose gaps reach 2.2 eV, it fell short of all 14 measured coefficients, typically by a third."}, "notes": ["BoltzTraP2 interpolated the bands from 340 k-points that symmetry leaves distinct, and misses further points near the edges by about 2 meV.", "Each mass is that of one parabolic band with as many holes and the same conductivity or Seebeck coefficient.", "The values without an axis are for grains of all orientations side by side.", "While one sign of carrier conducts, the coefficient depends on how the relaxation time changes with energy, and not on its length. The second set of values has scattering in proportion to the density of states, which in doped crystals missed measurements by more, nearly always falling short, and sometimes had the wrong sign.", "Doping only moves the Fermi level in the static crystal's bands, which is crude at 10²¹ per cm³. Phonon drag and polarons are left out, and whether the crystal can be so doped or so heated isn't calculated.", "The remaining notes are on the crystal's structure and ground state.", "With spin–orbit coupling a gap in r²SCAN is usually too narrow, so it needn't be nearer the real one than the gap without."], "caution": "Some of these results are doubtful; see the notes after them.", "structure": {"cell": {"a": 5.431, "b": 5.301, "c": 5.718}, "sites": [["Bi", "2a", 0, 0, 0], ["Ta", "2b", 0.5, 0, 0.3983], ["O", "4c", 0.2023, 0.1644, 0.3031], ["O", "4c", 0.3573, 0.742, 0.1037]], "relaxed_in": "r²SCAN", "starting_structure": "a calculated one from the Alexandria database"}, "values": {"net_doping_per_cm3": [1e+18, 1e+19, 1e+20, 1e+21], "seebeck_coefficient_microvolt_per_K": {"300 K": [658, 460, 274, 132], "600 K": [777, 579, 382, 195], "900 K": [819, 620, 422, 227]}, "seebeck_coefficient_with_scattering_by_density_of_states_microvolt_per_K": {"300 K": [546, 349, 164, 32], "600 K": [684, 486, 291, 122], "900 K": [761, 563, 366, 184]}, "seebeck_coefficient_by_axis_microvolt_per_K": {"a": {"300 K": [662, 464, 277, 127], "600 K": [769, 570, 373, 184], "900 K": [808, 610, 411, 215]}, "b": {"300 K": [657, 460, 276, 144], "600 K": [794, 595, 399, 214], "900 K": [837, 639, 441, 245]}, "c": {"300 K": [648, 451, 264, 126], "600 K": [775, 577, 381, 196], "900 K": [818, 619, 421, 226]}}, "conductivity_over_relaxation_time_1e18_per_ohm_m_s": {"300 K": [0.015, 0.15, 1.4, 11], "600 K": [0.0093, 0.093, 0.91, 8.0], "900 K": [0.0069, 0.069, 0.69, 6.4]}, "conductivity_over_relaxation_time_by_axis_1e18_per_ohm_m_s": {"a": {"300 K": [0.024, 0.24, 2.3, 18], "600 K": [0.014, 0.14, 1.4, 12], "900 K": [0.01, 0.1, 1.0, 9.3]}, "b": {"300 K": [0.012, 0.12, 1.1, 8.6], "600 K": [0.0077, 0.077, 0.76, 6.9], "900 K": [0.0063, 0.063, 0.63, 6.0]}, "c": {"300 K": [0.0097, 0.097, 0.91, 6.5], "600 K": [0.0056, 0.056, 0.55, 4.8], "900 K": [0.0042, 0.042, 0.42, 3.9]}}, "fermi_level_below_the_valence_band_top_eV": {"300 K": [-0.13, -0.07, 0.0, 0.08], "600 K": [-0.34, -0.22, -0.1, 0.03], "900 K": [-0.57, -0.39, -0.21, -0.02]}, "conductivity_mass_in_electron_masses": {"300 K": [1.8, 1.9, 1.9, 2.6], "600 K": [3.0, 3.0, 3.1, 3.5], "900 K": [4.1, 4.1, 4.1, 4.4]}, "seebeck_mass_in_electron_masses": {"300 K": [3.6, 3.6, 3.8, 5.1], "600 K": [4.5, 4.5, 4.5, 4.6], "900 K": [4.1, 4.1, 4.1, 4.0]}, "highest_power_factor_over_relaxation_time_1e10_W_per_m_K2_s": {"300 K": 19, "600 K": 30, "900 K": 33}, "doping_at_that_power_factor_per_cm3": {"300 K": 1e+21, "600 K": 1e+21, "900 K": 1e+21}, "seebeck_coefficient_at_that_power_factor_microvolt_per_K": {"300 K": 132, "600 K": 195, "900 K": 227}, "gap_of_these_bands_eV": 3.95}, "ground_state": {"method": "r²SCAN", "program": "dft", "energy_above_hull_meV_per_atom": 61, "magnetic_order": "none"}, "notes_on_the_results": {"notes": ["The bands are r²SCAN's, corrected by a fit to HSE06's own levels at 42 k-points. Near the edges the fit misses a point that is left out of it by about 4 meV, on average.", "The bands have a gap of 3.95 eV, against a gap of 3.20 eV in r²SCAN with spin–orbit coupling.", "Within 0.3 eV of their top, the valence bands have maxima at a point near k = (0.29, 0.32, 0.5) (4 valleys, in one spin–orbit branch), at a point near k = (0.26, 0.31, 0.5) (4 valleys, in one spin–orbit branch, 0.04 eV lower), at the zone-boundary point k = (0.5, 0, 0) (one valley, 0.14 eV lower) and at the zone-boundary point k = (0.5, 0, 0) (one valley, in one spin–orbit branch, 0.19 eV lower). Here k is in the reciprocal axes of the conventional cell. Valleys with a barrier of under 15 meV between them count as one. Where the coupling parts the spins, a valley that is named for a point may lie beside it.", "The highest power factor is sought among the dopings of 10¹⁷ to 10²¹ per cm³ that give the coefficient the carriers' own sign, and leave the Fermi level within 0.5 eV of the gap. At 300, 600 and 900 K it is still rising at one of those limits.", "The remaining notes are on the crystal's structure and ground state.", "The crystal lies 61 meV per atom above another structure of this formula, a measured one (COD 1532721) in space group Pnna.", "Without spin–orbit coupling, a wide gap in r²SCAN of an oxide of Bi is typically within about 10% of the measured edge of absorption."]}, "run_times": {"this_property": ["r²SCAN+SOC single point with band energies, 7 runs (12 atoms, 54 k-points): from 11 s (bands at 12 k-points) to 33 s (bands at 118 k-points) on 16 vCPUs (AMD EPYC), summing to 2.3 min.", "Gaussian-process model of a hybrid's correction to the bands, 3 runs: 2 to 3 s each on 4 vCPUs (Intel Xeon), summing to 7 s.", "HSE06+SOC single point with band energies, 2 runs (12 atoms, 36 k-points, light settings): 83 s (bands at 12 k-points) and 2.7 min (bands at 18 k-points) on 16 vCPUs (AMD EPYC).", "BoltzTraP2, band interpolation and Boltzmann transport (12 atoms, 16 bands, 340 irreducible k-points): 7 s on 4 vCPUs (Intel Xeon).", "BoltzTraP2, band interpolation and search for valleys (12 atoms, 16 bands, 340 irreducible k-points): 3 s on 4 vCPUs (Intel Xeon).", "Together these used 1.7 vCPU-hours."]}}